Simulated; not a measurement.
{"formula": "ZnS", "space_group": "F-43m", "property": "sound speeds, the Debye temperature, and rough estimates of the thermal conductivity", "method": {"name": "Christoffel's equation for sound, starting from the crystal as relaxed in vdW-DF2", "program": "VASP 6.6.1", "run_in": "vdW-DF2", "by_quantity": ["Debye temperature, longitudinal speed of sound, transverse speed of sound: vdW-DF2, from the elastic constants"], "in_general": "The elastic constants, from strained cells in the ground state's own method, give the speeds and the Debye temperature. Cahill's model gives the conductivity of a glass, and Slack's formula a rough one for the crystal, with no scattering calculated and the anharmonicity guessed from Poisson's ratio. In our test on 51 measured crystals, with r²SCAN's elastic constants, Slack's was typically off by a factor of 2.6, either way. The ground state's own program gives the stresses. Our own scripts fit the elastic constants to them, and apply the published formulas."}, "values": {"longitudinal_sound_speed_of_a_polycrystal_in_km/s": 5.15, "shear_sound_speed_of_a_polycrystal_in_km/s": 2.84, "Debye_mean_of_the_sound_speeds_in_km/s": 3.13, "highest_sound_speed_in_any_direction_in_km/s": 5.52, "lowest_sound_speed_in_any_direction_in_km/s": 2.24, "acoustic_impedance_of_a_polycrystal_in_MRayl": 19.2, "Debye_temperature_from_the_elastic_constants_in_K": 334, "least_lattice_thermal_conductivity_at_300_K_by_Cahill's_model_in_W/(m_K)": 0.71, "lattice_thermal_conductivity_at_300_K_by_Slack's_formula_in_W/(m_K)": 12.1}, "structure": {"cell": {"a": 5.575}, "sites": [["Zn", "4a", 0, 0, 0], ["S", "4c", 0.25, 0.25, 0.25]], "relaxed_in": "vdW-DF2", "starting_structure": "a measured one from the Crystallography Open Database"}, "notes_on_the_results": {"notes": ["Sound, from the elastic constants by VASP's vdW-DF2: in a polycrystal 5.15 km/s lengthwise and 2.84 in shear, from a bulk modulus of 58.8 GPa, a shear modulus of 30.1 GPa and a density of 3.74 g/cm³. Its acoustic impedance is 19.2 MRayl.", "The three waves' speeds in km/s are 4.74, 3.33 and 3.33 along a. Over all directions they range from 2.24 to 5.52.", "Debye temperature: 334 K, from a mean speed of 3.13 km/s, which is over the single crystal's directions and weights the slowest waves most.", "Cahill's model gives 0.71 W/(m K) at 300 K for the conductivity that its lattice would have as a glass, which is roughly the least that it could have.", "Slack's formula gives 12 W/(m K) at 300 K, for 2 atoms in the primitive cell and a Grüneisen parameter of 1.66, which is only guessed from Poisson's ratio, 0.28. No scattering of phonons was calculated."]}, "run_times": {"this_calculation": ["The learned potential PET-OMat, finite-difference Hessian to precondition DFT's relaxation, 2 runs (2 atoms): 11 s each on 4 vCPUs (AMD EPYC).", "VASP, vdW-DF2 relaxation in a fixed cell for the elastic constants, 2 runs (2 atoms, 432 k-points, 3 steps): 33 to 39 s each on 16 vCPUs (AMD EPYC).", "Together these used 21 vCPU-minutes."]}}